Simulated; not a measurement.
{"step": "HI* → H* + I*", "covered_by": "I*, 5 in the cell, or 4.9 a nm²", "face": "IrAl(110)", "about": "Part of a network of reactions for the thermal atomic layer deposition of IrAl on itself. The slab was cut from the crystal at rev-vdW-DF2's lattice (a = 3.006 Å), and is 6.5 Å thick, with its lowest 50% of atoms held and Al and Ir outermost. In rev-vdW-DF2 it had the lowest surface energy, by only 1 to 3%, of 8 endings of 5 low-index faces that aren't polar, each in its smallest cell, at chemical potentials midway between those of the film's equilibria with its two neighbouring solids. In rev-vdW-DF2's tests of this slab with Cl, CO and an adatom, a finer k-mesh than the energies' moved an energy of adsorption by up to 0.04 eV (2.2%), a wider cell (where the site was the same) by 0.02 eV (1.0%), and more held layers by 0.08 eV (4.1%), where the percentages are of those energies' mean size.", "method": "Plane-wave PAW DFT in our DFT code. rev-vdW-DF2 made the structures and vibrations, from starts that learned potentials proposed, and r²SCAN+rVV10, optB88-vdW and RPBE are single points on those structures. optB88-vdW is close kin to rev-vdW-DF2, so their agreement shows little. RPBE has no dispersion, so it binds large fragments too weakly, to the slab and to each other. A star marks what is adsorbed. Energies are electronic, with no zero-point energy unless they say so. PET-MAD ran with D3 dispersion. The slab is Al32Ir32, with its lowest 32 atoms held, in a cell of 1.02 nm² by 22.5 Å, with a dipole correction. Its k-mesh is 2×2 shifted for structures and 3×3 for energies, which are extrapolated from a Gaussian smearing of 0.2 eV. Each energy had a search for lower electronic states. rev-vdW-DF2's also tested for a magnet, and the other methods have spin only where it found one. In a bond or a structure the slab's atoms are marked (s) and the layer's (l), and z is from the slab's highest atom under the layer alone. Atoms count as bonded within 1.22 times the sum of their covalent radii plus 0.1 Å, and hollows of different stacking aren't told apart. Wavenumbers are with the slab held still, so by the reduced mass the stretch of a bond to one of its atoms is too low, by up to about half where that atom is much the lighter. The layer is held still too, so the stretch of a heavy atom's bond to one of its light atoms can be several times too low. The layer's copies are spectators, and whatever the equation names is added to them. Every structure has that same count, which stay whole on the slab but are arranged anew, and its energy is taken against the layer alone, as its own search arranged it, which needn't be the lowest way. What is added can squeeze the spectators into the rest of a small cell, which can cost more than on a wide face at this coverage. Only a metal atom that is added, bare or in a complex, may bond to spectators, and not if one of its ligands is their like. Any other bond to one counts as another species, and so as another step. Whether such a layer would form, or last at a process's temperature, isn't tested here. Each reactant and product is at its lowest found, in a cell of its own with the whole layer.", "the_layer_alone_in_rev-vdW-DF2": {"copies_by_their_bonds": {"I to 1 Al and 2 Ir": 3, "I to 1 Al and 1 Ir": 2}}, "search": "The learned potential PET-MAD began 18 scans and 40 guesses with the bonds half made, tried tops in 112 further arrangements of the spectators, and refined the lowest. DFT tried 2 of its lowest paths, and a lower one may exist. Moves between sites, of the spectators too, are taken to be faster than the step.", "known_errors": ["Against 15 barriers of small molecules on Ru, Rh, Ir and NiAl, derived from measurements (three are those of functionals that match molecular beams, one of them RPBE), the mean absolute error was 0.41 eV (46% of the mean size) in rev-vdW-DF2, 0.50 (55%) in r²SCAN+rVV10, 0.35 (39%) in optB88-vdW and 0.16 (18%) in RPBE. On average rev-vdW-DF2 put the 7 from the gas 0.56 eV (77%) too low, the 5 splittings on the surface 0.29 eV (31%) too low and the 3 recombinations 0.28 eV (22%) too high. In rev-vdW-DF2, 29 differences between them of over 0.2 eV (0.87 on average) were 58% off, and 86% had the right sign. So rev-vdW-DF2 missed our pass mark (0.2 eV and 25%, with differences under 50% off and 85% right in sign). RPBE met it. Trends between faces are barely tested. No measured case had a halogen, a precursor or a large ligand, or was on Mo or a silicide.", "That check is of clean faces. Among spectators only two values were checked, water's binding among O on Ru and CO's barrier to burning among O on Rh (with 0.44 of a layer, against the measured 0.5), and the mean absolute error was 0.18 eV (20% of the mean size) in rev-vdW-DF2, 0.33 (37%) in r²SCAN+rVV10, 0.18 (21%) in optB88-vdW and 0.27 (30%) in RPBE. These are too few for a pass.", "A lower arrangement may exist. A fragment that is no step's reactant has seldom had such a start.", "Of 161 random states and tops on covered faces, a search twice as long from another seed found one lower by over 0.1 eV for 29 (18%), by 1.12 eV at most, and only a higher one for 25. It found one for 1 of the 2 that had none.", "In 14 random cases with no spin in the narrower cells, VASP's r²SCAN+rVV10 gave the saddles' heights over their two ends within 0.008 eV of this program's on average (1.0% of their mean size), and 0.04 eV at worst."], "outcome": "The top is a saddle that was converged on DFT's forces, with a negative curvature along its mode. DFT relaxations from its two sides gave the structures before and after it. Those could stop at 0.05 eV/Å, so either may be a shelf and no true minimum.", "top_above_the_reactants_eV": {"covered": {"rev-vdW-DF2": 0.14, "r²SCAN+rVV10": 0.18, "optB88-vdW": 0.16, "RPBE": 0.18, "range": "0.04 eV, 24% of their mean size (0.04 eV without RPBE)"}, "clean": {"rev-vdW-DF2": 0.01, "r²SCAN+rVV10": 0.01, "optB88-vdW": 0.01, "RPBE": 0.03}}, "top_above_the_free_molecule_eV": {"covered": {"rev-vdW-DF2": -0.41, "r²SCAN+rVV10": -0.44, "optB88-vdW": -0.42, "RPBE": 0.4, "range": "0.84 eV, 201% of their mean size (0.03 eV without RPBE)", "signs": "differ, but only by RPBE's"}, "clean": {"rev-vdW-DF2": -0.61, "r²SCAN+rVV10": -0.74, "optB88-vdW": -0.57, "RPBE": -0.07}}, "top_above_the_products_eV": {"covered": {"rev-vdW-DF2": 1.14, "r²SCAN+rVV10": 1.17, "optB88-vdW": 1.2, "RPBE": 1.09, "range": "0.11 eV, 10% of their mean size (0.06 eV without RPBE)"}, "clean": {"rev-vdW-DF2": 1.81, "r²SCAN+rVV10": 1.98, "optB88-vdW": 1.77, "RPBE": 1.74}}, "reaction_energy_eV": {"covered": {"rev-vdW-DF2": -1.0, "r²SCAN+rVV10": -0.99, "optB88-vdW": -1.04, "RPBE": -0.91, "range": "0.13 eV, 13% of their mean size (0.05 eV without RPBE)", "signs": "agree"}, "clean": {"rev-vdW-DF2": -1.8, "r²SCAN+rVV10": -1.97, "optB88-vdW": -1.75, "RPBE": -1.71}}, "rise_of_the_top_from_the_clean_face_eV": {"rev-vdW-DF2": 0.2, "r²SCAN+rVV10": 0.31, "optB88-vdW": 0.16, "RPBE": 0.47, "range": "0.31 eV, 109% of their mean size (0.15 eV without RPBE)", "signs": "agree"}, "rates": {"about": "By transition-state theory, at kT/h over the highest in free energy of the top and the two sides, with no tunnelling, diffusion or count of equivalent paths. Where two fragments meet, a constant is per site, and is to be multiplied by both coverages. The adsorbate's atoms vibrate harmonically on a rigid slab, with imaginary modes and those under 50 cm⁻¹ raised to that, which understates the entropy of what is loosely bound. They leave out the layer's own vibrations and the entropy of its arrangements.", "°C": [200, 300, 400], "forward": {"rev-vdW-DF2_zero_point_change_to_the_top_eV": -0.04, "rev-vdW-DF2_prefactor_over_the_top_at_300_°C_per_s": "7.6e+12", "log10_rate_constant_per_s": {"rev-vdW-DF2": [11.8, 12.0, 12.2], "r²SCAN+rVV10": [11.4, 11.7, 11.9], "optB88-vdW": [11.6, 11.9, 12.0], "RPBE": [11.4, 11.7, 11.9], "range": [0.4, 0.3, 0.3], "range_without_RPBE": [0.4, 0.3, 0.3]}}, "backward": {"rev-vdW-DF2_zero_point_change_to_the_top_eV": -0.07, "rev-vdW-DF2_prefactor_over_the_top_at_300_°C_per_s": "7.8e+12", "log10_rate_constant_per_s": {"rev-vdW-DF2": [1.5, 3.5, 4.9], "r²SCAN+rVV10": [1.2, 3.3, 4.7], "optB88-vdW": [0.8, 3.0, 4.5], "RPBE": [2.0, 4.0, 5.3], "range": [1.2, 1.0, 0.8], "range_without_RPBE": [0.7, 0.5, 0.4]}}, "from_the_gas": {"about": "Of an ideal gas that is trapped at every collision, and then either leaves or takes this step, on 15 sites a nm². It assumes a free way to where the path begins, which may be a ready hole in the layer, so the real chance may be orders of magnitude lower.", "collisions_per_site_and_s_at_10_Pa": [7100.0, 6500.0, 6000.0], "log10_chance_per_collision_if_the_way_in_is_free": {"rev-vdW-DF2": [0.0, 0.0, -0.1], "r²SCAN+rVV10": [0.0, 0.0, 0.0], "optB88-vdW": [0.0, 0.0, -0.1], "RPBE": [-6.7, -5.9, -5.2], "range": [6.7, 5.9, 5.2], "range_without_RPBE": [0.0, 0.0, 0.1]}}}, "in_rev-vdW-DF2": {"apart": {"HI*": "I to 1 Ir", "H*": "H to 1 Ir", "I*": "I to 1 Al and 1 Ir"}, "along_the_path": {"before": {"eV_against_the_top_on_the_structures_mesh": -0.11, "parting_I1–H2_Å": 1.67, "bonded": "I to 1 Ir"}, "top": {"eV_against_the_top_on_the_structures_mesh": 0.0, "parting_I1–H2_Å": 1.75, "bonded": "I to 1 Ir"}, "after": {"eV_against_the_top_on_the_structures_mesh": -0.91, "parting_I1–H2_Å": 3.4, "bonded": "I to 1 Al and 1 Ir; H to 1 Al and 1 Ir"}}, "at_the_top": {"bonds_to_the_slab_Å": {"I1–Ir(s)": [2.78]}, "own_bonds_Å": {"I1–H2": 1.75}, "bader_charge_e": 0.08, "bader_charges_e": {"I1": 0.07, "H2": 0.01}, "work_function_eV": {"the_layer_alone": 4.8, "with_it": 4.78}, "wavenumbers_cm-1": "444i 45 79 100 388 1342", "to_the_nearest_spectators_Å": ["H2–I(l) 2.70", "I1–I(l) 3.67", "I1–I(l) 4.21"], "structure_Å": "I1 0.00 0.00 2.54; H2 1.14 1.15 1.88; Ir(s) -0.02 -0.46 -0.20; I(l) 2.26 3.60 2.13; I(l) -2.53 -2.65 2.40; I(l) 4.19 -0.33 2.32"}}, "notes": ["On the clean face, the saddle's mode hardly changes the reacting I–H distance, so it's mainly another motion, such as a turn, a slide or an approach to the slab.", "In RPBE the reactant lies above the free molecule at this structure, so barriers and rates from that state mean little there."], "doubts": ["The barrier to getting through the layer from the gas has no estimate here, and may be what limits this step."], "run_times": ["a search for a fragment's layers with the learned potential PET-MAD (74 atoms): 1,020 s on 16 vCPUs (AMD EPYC).", "anneals by molecular dynamics, and relaxations with a learned potential, and not DFT (69 atoms): 111 s on one shared H100.", "relaxations with a learned potential, and not DFT (69 atoms): 1 s on one shared H100.", "rev-vdW-DF2 relaxation of a slab in our DFT code, 4 runs (69 atoms): 52 to 62 s each on 16 vCPUs (AMD EPYC).", "rev-vdW-DF2 single point on a slab in our DFT code, with a search for lower electronic states, 3 runs (69 to 71 atoms): 21 to 219 s each on 16 vCPUs (AMD EPYC).", "a search for a fragment's poses with the learned potential PET-MAD (66 atoms): 92 s on 16 vCPUs (AMD EPYC).", "a search for a step's saddles with the learned potential PET-MAD, 2 runs (66 to 71 atoms): 552 to 1,436 s each on 16 vCPUs (AMD EPYC, Intel Xeon).", "a search for a fragment's poses among spectators with the learned potential PET-MAD (71 atoms): 156 s on 16 vCPUs (AMD EPYC).", "rev-vdW-DF2 search for a saddle and its ends in our DFT code, with the learned potential PET-MAD choosing the steps (71 atoms): 718 s on 16 vCPUs (Intel Xeon).", "r²SCAN+rVV10 single point on a slab in our DFT code, with a search for lower electronic states, 2 runs (69 to 71 atoms): 87 to 111 s each on 16 vCPUs (AMD EPYC).", "optB88-vdW single point on a slab in our DFT code, with a search for lower electronic states, 2 runs (69 to 71 atoms): 47 to 98 s each on 16 vCPUs (AMD EPYC, Intel Xeon).", "RPBE single point on a slab in our DFT code, with a search for lower electronic states, 2 runs (69 to 71 atoms): 38 to 63 s each on 16 vCPUs (AMD EPYC, Intel Xeon).", "rev-vdW-DF2 force constants of an adsorbate by finite differences in our DFT code (71 atoms): 117 s on 16 vCPUs (AMD EPYC)."]}